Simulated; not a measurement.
{"material": "amorphous Ta₉₀Lu₁₀ oxide", "family": "amorphous high-κ oxides", "design": {"base": "Ta", "second": "Lu", "second_percent": 10, "third": null, "third_percent": 0, "fourth": null, "fourth_percent": 0, "nitrogen": 0}, "nominal_atomic_percent": {"Lu": 2.94, "O": 70.59, "Ta": 26.47}, "method": "One cell of this glass, which learned potentials quenched from the melt and DFT then relaxed. One cell's values scatter about the glass's. Springs kept the hot anions from pairing. So fast a quench leaves more disorder than a real glass has, and the composition may really crystallise or unmix. VASP then calculated the cells in r²SCAN+rVV10 at one k-point, without spin. A cell counts as relaxed if no force is over 0.15 eV/Å. A learned potential proposes how the ions follow a strain or a field, and directions in which it slides are pinned. That can leave one cell's modulus a fifth too high. The moduli are Voigt's averages, an upper bound. Neighbours are counted within 1.32 times the cation's usual distance to its three nearest anions, and their means are over the cations. The mean bond length averages each kind of bond's median. The formation energy is from the elements' crystals and molecules, whose runs had their own cutoff and k-meshes, with no correction. The electrons' responses are plain r²SCAN's. The spectrum is of independent electrons on a finer mesh, with the empty bands raised by HSE06's shift. Tauc's line is fitted where α is 30,000 to 200,000 per cm, and no gap is given where it ends well below the cells' lowest transitions. The index is at 633 nm, from ε∞ in a finite field, with that spectrum's dispersion.", "check_against_measurements": {"summary": "Against measurements on dense films and bulk glasses of oxides and oxynitrides, this method's mean error, and its root-mean-square error in a change, were: density 1% low and 5% (45 cases); Young's modulus 18% low and 21% (29 cases); index 1% high and 3% (34 cases); dielectric constant κ 3% low and 37% (76 cases); Tauc gap 13% low and 23% (31 cases, and 1 with no value). Over amorphous materials of all sorts, they were 1% high and 2% for 50 bond lengths, and 1% high and 13% for 53 coordination numbers. No formation energy or thermal conductivity was compared.", "properties": {"density": {"bar": "met", "least_change_taken_as_resolved": "12%"}, "Young's modulus": {"bar": "missed, with an error in a change of 21% (23% among films), against a bar of 11% and 64% for predicting no change", "least_change_taken_as_resolved": "26%"}, "refractive index": {"bar": "missed, with an error in a change of 4.1% among films, against a bar of 3.5% and 19% for predicting no change", "least_change_taken_as_resolved": "7%"}, "dielectric constant κ": {"bar": "missed, with an error in a change of 37% (45% among films), against a bar of 15% and 90% for predicting no change", "least_change_taken_as_resolved": "57%"}, "Tauc gap": {"bar": "missed, with an error in a change of 23%, against a bar of 9% and 39% for predicting no change", "least_change_taken_as_resolved": "26%"}, "mean bond length": {"bar": "missed, with an error in a change of 2.7% among films, against a bar of 2% and 22% for predicting no change", "least_change_taken_as_resolved": "4%"}, "mean coordination number": {"bar": "missed, with an error in a change of 13% (15% among films), against a bar of 10% and 69% for predicting no change", "least_change_taken_as_resolved": "17%"}}}, "atoms_in_the_cell": {"Lu": 3, "O": 72, "Ta": 27}, "density_g_per_cm3": 7.599, "youngs_modulus_gpa": 87.977, "mean_coordination": 6.0, "mean_bond_length_angstrom": 2.014, "formation_energy_ev_per_atom": -3.094, "bulk_modulus_gpa": 78.919, "shear_modulus_gpa": 33.472, "failures": [], "structure_from_the_learned_potential": {"cubic_cell_side_angstrom": 11.301, "positions_angstrom": {"Lu": [[9.025, 5.507, 4.853], [1.647, 10.318, 4.954], [0.162, 4.395, 8.041]], "O": [[8.953, 0.673, 2.785], [8.895, 2.431, 7.936], [9.198, 0.315, 11.093], [0.632, 1.003, 0.838], [6.802, 0.019, 1.306], [2.583, 5.778, 4.299], [7.92, 9.246, 2.812], [7.547, 7.139, 4.826], [10.514, 10.413, 1.494], [4.599, 1.312, 2.241], [8.318, 6.829, 10.325], [10.78, 4.72, 0.554], [1.377, 11.244, 9.9], [5.87, 9.938, 10.264], [1.1, 6.314, 2.377], [0.167, 2.902, 9.832], [6.227, 8.975, 6.223], [8.64, 6.757, 2.296], [7.19, 8.437, 8.628], [8.257, 3.356, 4.763], [3.67, 2.112, 5.604], [8.74, 2.99, 10.532], [9.508, 6.928, 6.432], [3.961, 4.428, 9.157], [10.537, 7.275, 0.565], [0.405, 8.637, 5.622], [3.714, 11.032, 4.288], [10.049, 4.322, 6.351], [7.516, 0.111, 8.416], [1.675, 1.192, 3.422], [11.156, 10.739, 3.99], [5.623, 6.541, 10.238], [5.497, 11.269, 7.165], [7.18, 2.619, 2.005], [3.855, 10.392, 8.861], [5.16, 3.499, 0.233], [10.236, 2.437, 1.679], [6.029, 5.824, 2.687], [0.016, 2.159, 7.062], [1.553, 11.221, 6.969], [3.482, 9.183, 6.047], [10.995, 9.12, 10.351], [10.409, 2.06, 4.243], [3.712, 5.578, 1.213], [10.614, 6.642, 3.903], [0.377, 6.577, 8.868], [2.051, 8.55, 3.741], [3.641, 3.487, 3.305], [8.623, 9.615, 6.362], [5.362, 8.504, 3.544], [6.751, 4.484, 8.986], [2.498, 2.136, 8.652], [10.418, 0.448, 9.052], [9.706, 8.217, 8.371], [8.438, 0.995, 5.897], [4.172, 7.308, 8.17], [9.778, 5.255, 9.291], [7.33, 4.946, 0.532], [1.259, 3.717, 2.127], [6.379, 11.039, 4.682], [4.873, 2.08, 8.54], [8.231, 9.193, 0.092], [6.793, 1.344, 10.335], [6.738, 6.362, 7.226], [1.485, 8.695, 8.043], [2.332, 3.134, 11.255], [4.814, 4.591, 6.813], [9.487, 4.518, 2.874], [6.207, 7.625, 1.02], [4.447, 1.069, 10.819], [2.066, 4.07, 7.059], [0.793, 6.255, 6.255]], "Ta": [[8.151, 4.732, 10.138], [10.464, 6.03, 1.949], [0.402, 3.021, 0.405], [5.332, 5.711, 8.288], [7.293, 10.951, 6.399], [3.844, 2.846, 10.248], [8.636, 1.373, 9.488], [8.485, 10.459, 1.54], [5.926, 1.628, 0.92], [11.271, 7.667, 7.167], [5.053, 9.703, 4.866], [3.614, 3.168, 7.181], [3.444, 1.625, 3.735], [5.513, 0.248, 9.084], [10.208, 7.248, 9.969], [0.999, 0.987, 8.332], [8.802, 2.737, 3.01], [1.17, 7.081, 4.353], [11.054, 10.874, 10.834], [9.675, 2.474, 6.089], [11.04, 0.726, 2.731], [5.619, 5.722, 0.848], [2.597, 4.904, 2.593], [3.282, 8.94, 7.885], [7.888, 7.91, 6.921], [7.072, 7.482, 3.021], [6.809, 8.338, 10.492]]}}, "structure_relaxed_by_dft": {"cubic_cell_side_angstrom": 11.277, "positions_angstrom": {"Lu": [[8.963, 5.504, 4.855], [1.626, 10.315, 4.954], [0.197, 4.406, 7.979]], "O": [[8.908, 0.682, 2.779], [8.848, 2.425, 7.913], [9.154, 0.272, 11.067], [0.622, 1.039, 0.829], [6.778, 0.005, 1.29], [2.607, 5.813, 4.269], [7.867, 9.228, 2.825], [7.507, 7.143, 4.809], [10.499, 10.411, 1.507], [4.574, 1.306, 2.216], [8.336, 6.787, 10.367], [10.636, 4.732, 0.481], [1.384, 11.243, 9.887], [5.888, 9.906, 10.227], [1.077, 6.314, 2.379], [0.182, 2.904, 9.767], [6.217, 8.929, 6.224], [8.61, 6.755, 2.293], [7.195, 8.343, 8.624], [8.2, 3.339, 4.772], [3.733, 2.093, 5.569], [8.78, 2.938, 10.537], [9.506, 6.932, 6.418], [3.988, 4.426, 9.115], [10.566, 7.301, 0.6], [0.41, 8.637, 5.65], [3.682, 10.994, 4.264], [10.035, 4.328, 6.324], [7.481, 0.102, 8.382], [1.649, 1.219, 3.407], [11.087, 10.749, 4.012], [5.626, 6.503, 10.229], [5.453, 11.177, 7.129], [7.141, 2.607, 1.991], [3.834, 10.383, 8.881], [5.148, 3.504, 0.232], [10.189, 2.432, 1.676], [6.01, 5.78, 2.682], [0.011, 2.159, 7.028], [1.568, 11.213, 6.98], [3.454, 9.161, 6.049], [10.97, 9.11, 10.334], [10.371, 2.087, 4.231], [3.693, 5.584, 1.199], [10.574, 6.646, 3.911], [0.415, 6.557, 8.889], [1.996, 8.567, 3.705], [3.571, 3.476, 3.264], [8.627, 9.585, 6.366], [5.32, 8.472, 3.559], [6.773, 4.453, 9.019], [2.518, 2.162, 8.634], [10.401, 0.463, 9.037], [9.722, 8.203, 8.395], [8.427, 0.981, 5.871], [4.234, 7.286, 8.141], [9.738, 5.266, 9.176], [7.349, 4.916, 0.552], [1.191, 3.765, 2.069], [6.362, 11.006, 4.667], [4.889, 2.07, 8.494], [8.227, 9.149, 0.117], [6.774, 1.354, 10.307], [6.803, 6.261, 7.176], [1.512, 8.652, 8.063], [2.3, 3.161, 11.204], [4.872, 4.572, 6.782], [9.451, 4.508, 2.878], [6.195, 7.579, 1.027], [4.424, 1.071, 10.78], [2.107, 4.046, 6.982], [0.805, 6.239, 6.256]], "Ta": [[8.207, 4.694, 10.142], [10.405, 6.032, 1.958], [0.353, 3.047, 0.394], [5.377, 5.683, 8.275], [7.289, 10.91, 6.381], [3.809, 2.844, 10.203], [8.611, 1.353, 9.467], [8.464, 10.434, 1.556], [5.906, 1.614, 0.896], [11.254, 7.652, 7.186], [5.018, 9.688, 4.879], [3.664, 3.157, 7.139], [3.436, 1.616, 3.713], [5.485, 0.234, 9.049], [10.21, 7.225, 9.983], [1.0, 1.017, 8.335], [8.751, 2.732, 3.015], [1.154, 7.082, 4.349], [11.032, 10.861, 10.826], [9.639, 2.479, 6.083], [11.017, 0.748, 2.728], [5.615, 5.64, 0.829], [2.576, 4.93, 2.569], [3.303, 8.911, 7.895], [7.86, 7.876, 6.899], [7.002, 7.468, 3.005], [6.802, 8.297, 10.498]]}}, "run_times": ["melt and quench on the learned potential PET-MAD-S 1.6 (with VASP's single points, to correct its pressure), 6 runs (102 atoms): 4,783 to 5,359 s each on 4 vCPUs (Intel Xeon).", "r²SCAN+rVV10 relaxation in VASP, 6 runs (102 atoms): 1,068 to 5,495 s each on 16 vCPUs (AMD EPYC).", "r²SCAN response to a field in VASP, 4 runs (102 atoms): 2,203 to 3,880 s each on 16 vCPUs (AMD EPYC, Intel Xeon).", "r²SCAN+rVV10 force constants in VASP, 4 runs (102 atoms): 693 to 1,067 s each on 16 vCPUs (AMD EPYC).", "r²SCAN+rVV10 elastic constants in VASP, 6 runs (102 atoms): 1,336 to 2,113 s each on 16 vCPUs (AMD EPYC, Intel Xeon).", "HSE06 levels in VASP, 4 runs (102 atoms): 362 to 565 s each on 16 vCPUs (AMD EPYC, Intel Xeon).", "r²SCAN optical spectrum in VASP, 4 runs (102 atoms): 1,064 to 1,541 s each on 16 vCPUs (AMD EPYC)."]}